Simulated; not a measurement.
{"formula": "Rb3MnH8", "space_group": "P6_3mc", "property": "magnetic ground state among collinear orders", "method": {"name": "r²SCAN", "program": "dft", "known_error": "On insulators without a U in our tests, it told rightly whether a magnet has a net moment or is an antiferromagnet in 124 of 135, missed measured ordered moments by 0.4 μB on average, and gave an order to 9 of 22 that really have none. Its competing phases and elements may have used any of our builds. Put on one zero, their energies agreed within 0.13 meV per atom in nine of ten, but about one magnetic run in fifty ended in another state."}, "notes": ["The moments are spins alone, and a site's is that within a sphere whose radius is about 0.4 of its atom's shortest bond.", "A label such as H2 counts that element's sites, in the structure's order."], "caution": "Some of these results are doubtful; see the notes after them.", "values": {"magnetic_order": "ferromagnetic", "kind_of_order_is_decided_in_this_method": true, "net_moment_μB_per_formula_unit": 2.0, "magnetisation_T": 0.12, "site_moments_μB": {"Mn": 1.59, "H2": -0.04, "H4": -0.03}, "list_of_orders": [{"order": "parallel spins", "energy_meV_per_magnetic_atom": 0}, {"order": "spins opposed in 1/3 of the Mn–Mn pairs at 5.73 Å", "energy_meV_per_magnetic_atom": 1.1}, {"order": "spins opposed in half of the Mn–Mn pairs at 5.73 Å", "energy_meV_per_magnetic_atom": 1.6}, {"order": "spins opposed in 2/3 of the Mn–Mn pairs at 5.73 Å", "energy_meV_per_magnetic_atom": 2.2}, {"order": "spins opposed in all of the Mn–Mn pairs at 5.73 Å", "energy_meV_per_magnetic_atom": 3.2}]}, "structure": {"cell": {"a": 8.127, "c": 6.593}, "sites": [["Rb", "6c", 0.1681, 0.8319, 0], ["Mn", "2b", "1/3", "2/3", 0.4916], ["H", "2a", 0, 0, 0.2498], ["H", "2b", "1/3", "2/3", 0.7284], ["H", "6c", 0.2239, 0.7761, 0.5545], ["H", "6c", 0.4185, 0.5815, 0.3308]], "relaxed_in": "r²SCAN", "starting_structure": "a calculated one from the Alexandria database"}, "ground_state": {"method": "r²SCAN", "program": "dft", "energy_above_hull_meV_per_atom": 35}, "notes_on_the_results": {"notes": ["By their coarse meshes of k-points, the list's energies can be several meV off.", "This is the lowest state found from six collinear starts. The list's distances and energies, per Mn, are from rougher runs with fewer k-points, on the structure relaxed from parallel spins. With the full k-points, and relaxed only where that promised a gain, the best other state lies 1.1 meV per Mn higher. The list leaves out the state without moments, which lies at +1841.", "Without a U, the gap in r²SCAN of a compound with moments on an open d shell can be several times too narrow."]}}